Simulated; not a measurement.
{"formula": "NaGaS3", "space_group": "P2_1", "property": "refractive index and optical absorption", "method": {"name": "r²SCAN by independent particles, moved to HSE06's gap, without excitons, local fields, phonons or spin–orbit coupling", "program": "dft", "known_error": "In our tests on 54 crystals with direct gaps over 1.2 eV, it missed the refractive index measured below the gap by 3% on average, while Abbe numbers were about a quarter too high, and absorption near the edge was often only half the measured."}, "notes": ["Local fields, which are strong in a molecule or a molecular ion, would lower the index most along its bonds, and can halve the birefringence.", "The onsets share the error of HSE06's gap. In our tests on 150 semiconductors to which it gave 1 to 4 eV, HSE06 missed the measured gap by 0.3 eV on average, and was up to about 1 eV too narrow in ionic ones.", "Coordinates of k are in the reciprocal axes of the conventional cell.", "The remaining notes are on the crystal's structure and ground state.", "The gap in r²SCAN is typically 20 to 30% too narrow, by our tests."], "structure": {"cell": {"a": 4.927, "b": 6.56, "c": 7.477, "beta": 107.22}, "sites": [["Na", "2a", 0.2259, 0, 0.3028], ["Ga", "2a", 0.4294, 0.0501, 0.8533], ["S", "2a", 0.0166, 0.8876, 0.6784], ["S", "2a", 0.3219, 0.5856, 0.3641], ["S", "2a", 0.3319, 0.3877, 0.8825]], "relaxed_in": "r²SCAN", "starting_structure": "a calculated one from the Alexandria database"}, "values": {"refractive_index_at_long_wavelengths": 2.14, "electronic_permittivity": 4.59, "refractive_index_at_589_nm": 2.24, "refractive_index_at_589_nm_by_polarisation": {"nearly perpendicular to the ab plane": 2.13, "along b": 2.22, "at 5° from a": 2.37}, "birefringence_at_long_wavelengths": 0.194, "birefringence_at_589_nm": 0.235, "abbe_number": 15, "onset_of_direct_absorption_at_1_per_μm_eV": 3.29, "onset_above_band_gap_eV": 0.34, "onset_of_direct_absorption_at_10_per_μm_eV": 3.53, "direct_absorption_at_589_nm_per_μm": 0, "efficiency_of_an_ideal_solar_cell_0.5_μm_thick_by_direct_absorption_percent": 2.0}, "ground_state": {"method": "r²SCAN", "program": "dft", "energy_above_hull_meV_per_atom": 68, "magnetic_order": "none"}, "notes_on_the_results": {"notes": ["Every transition is moved up by 0.71 eV, which makes the least direct gap 3.28 eV, as in HSE06. The band gap in HSE06 is 2.95 eV, and without phonons nothing is absorbed between the two.", "The transition across r²SCAN's least direct gap, at a point near k = (0.39, 0, −0.2), is weak: its Kane energy 2|p|²/m is 0.83 eV, as a mean over polarisations. The first transition at that point whose mean Kane energy is 1 eV or more lies 2.01 eV higher.", "Some polarisation reaches 1 per μm at 3.28 eV, and at 3.48 eV all of them do, a spread of 0.20 eV. The first polarisation lies at 30° from a and the last at 43° from c, 86° apart.", "Up to 10 eV, the mean ε₂, smoothed by 0.1 eV, has 6 peaks, of which the lowest in energy and the most prominent are 2.2 at 3.9 eV, 4.2 at 5.2 eV, 7.1 at 7.1 eV and 7.4 at 8.1 eV.", "Sunlight (AM1.5G) offers 2.2 mA/cm² above the band gap of 2.95 eV, of which a film 500 nm thick on a mirror, with no reflection at its front, absorbs 0.8 by direct transitions. With only the radiative loss of a perfect absorber with that gap, a film's efficiency would be 2.0%. With so indirect a gap a real film also absorbs with a phonon's help, as silicon does, and could be far more efficient."]}, "run_times": {"this_property": ["HSE06 single point with band energies (10 atoms, 54 k-points, bands at 7 k-points): 28 s on 16 vCPUs (Intel Xeon).", "r²SCAN single point with independent-particle optics (10 atoms, 72 k-points, 36-point k-mesh for the optics, 84 bands, k·p interpolation between the k-points): 52 s on 4 vCPUs (Intel Xeon).", "r²SCAN single point with independent-particle optics (10 atoms, 72 k-points, 1 k-point for the optics, 20 empty bands): 25 s on 4 vCPUs (Intel Xeon).", "Together these used 13 vCPU-minutes."]}}